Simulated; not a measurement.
{"formula": "KNa2BO3", "space_group": "Pmmn", "property": "point defect", "of": {"defect": "Mg on Na's site"}, "method": {"name": "r²SCAN supercell at one k-point, searched from several starting structures in PBEsol, corrected for its size, and set against HSE06's band edges", "program": "VASP 6.6.1, with our DFT code for the band edges and the permittivity, and pydefect 0.10.1 for the correction", "known_error": "Twenty donors' levels were 0.15 eV from measured ones on average, but the seven deeper than 0.1 eV were 0.4 off and the worst 1.4; formation energies were 0.5 eV off for Schottky and Frenkel pairs, nearly all in halides, and a like calculation of neutral oxygen vacancies was 0.8 eV off."}, "notes": ["Charges from +1 to −1 were calculated, in a supercell of 56 atoms whose images lie 9.9 Å apart. There, at one mean-value k-point, away from Γ, VASP relaxed twelve defect structures with PBEsol, and then, with r²SCAN, the best at each charge that the defect held. A relaxation stops, often at its first step in the second functional, once it is predicted to gain under 4 meV more in the first or 8 meV in the second, and that gain is counted. One that runs out of steps may have up to 50 meV left. The size correction (after Kumagai and Oba) uses a static permittivity of 6.1 to 6.6 by axis.", "The remaining notes are on the crystal's structure and ground state.", "The gap in r²SCAN is typically 20 to 30% too narrow, by our tests."], "caution": "Some of these results are doubtful; see the notes after them.", "structure": {"origin_choice": 2, "cell": {"a": 5.581, "b": 5.983, "c": 5.55}, "sites": [["K", "2a", 0.25, 0.25, 0.0779], ["Na", "4e", 0.25, 0.5208, 0.6255], ["B", "2b", 0.25, 0.75, 0.2041], ["O", "2b", 0.25, 0.75, 0.9558], ["O", "4f", 0.5371, 0.25, 0.6648]], "relaxed_in": "r²SCAN", "starting_structure": "a measured one from the Crystallography Open Database"}, "values": {"host_band_gap_eV": 4.68, "stable_charges": [1, 0], "further_charges_may_be_stable": true, "transition_levels": [{"charges": "+1/0", "above_valence_band_eV": null, "below_conduction_band_eV": null}], "formation_energy_with_fermi_level_at_valence_band_top_eV": {"+1": -2.56, "0": null, "-1": 7.0}, "formation_energy_with_fermi_level_in_mid_gap_eV": -0.22, "growth_for_these_energies": {"favours_the_defect": "most", "chemical_potentials_from_elements_at_0_K_eV": {"Mg": -1.06, "Na": -0.13}, "in_equilibrium_with": ["elemental K", "solid NaB₃ (structure by analogy)", "solid MgO from the Materials Project", "solid K₄B₂O₅ (structure by analogy)"]}, "unpaired_electrons": {"+1": 0, "0": 1}}, "ground_state": {"method": "r²SCAN", "program": "our DFT code", "energy_above_hull_meV_per_atom": 0, "magnetic_order": "none"}, "notes_on_the_results": {"notes": ["Aligned by the mean electrostatic potential, HSE06's valence-band top lies 0.83 eV below r²SCAN's, and its conduction-band bottom 0.20 eV above r²SCAN's, whose gap is 3.65 eV with the supercell's settings. Unless it is said below, a deep level stays put while those edges move, so its depth changes by that edge's shift.", "It isn't known whether the defect can turn negative.", "At a charge of +1, it has 5 O at 1.99 to 2.24 Å, 1 B at 2.58 Å and 1 Na at 2.79 Å, where Na had 5 O at 2.29 to 2.43 Å, 1 B at 2.71 Å and 1 Na at 2.74 Å. At a charge of 0 the defect has the localised electron. 29% of its orbital is on one K, with 9% on one Mg and 18% in all on two O nearby. The K's 6 bonds to O, of 2.80 to 3.11 Å, change by between −0.18 and +0.05 Å. The K moves 0.18 Å relative to those neighbours.", "At a charge of −1 it or the atoms near it can rearrange, but the best such structure that was found misses being stable by 0.66 eV where it comes nearest: it has 3 O at 2.03 to 2.14 Å, 1 Na at 2.79 Å and 1 B at 2.81 Å, where Na had 5 O at 2.29 to 2.43 Å, 1 B at 2.71 Å and 1 Na at 2.74 Å (of which 2 O are now 3.18 to 3.65 Å away), and 2 O atoms have moved 1.1 to 1.3 Å away from the defect's site.", "The following capture's numbers are only for information, and aren't settled, since the energy of one of its two charges isn't. At a charge of 0 the defect can capture a hole from the valence-band top, which frees 4.21 eV. The atoms then move, by 2.9 amu^½ Å in mass-weighted distance, and give 1.54 eV to phonons, so the emission peaks at 2.68 eV. Of that relaxation, 0.53 eV is the correction for the cell's size, mostly for the ions' polarisation beyond it. The motion and its forces are only those within the cell. By the forces that set off that motion, the phonons' mean energy is 73 meV, and so the Huang–Rhys factor is 21. That makes the band 0.79 eV wide at half its height in the cold, and 0.84 eV at 300 K. The two states' parabolas cross 1.2 eV up, which is the classical barrier to capture without light. Any error in HSE06's gap passes into these energies.", "At a charge of 0 the electron is loosely trapped. In our tests such ones came out up to 1.1 eV deeper than in HSE06, so that charge's energy and levels aren't settled.", "These numbers aren't settled, and are only for information. With the Fermi level at the valence-band top, the formation energy came out at 1.65 eV at a charge of 0. A localised carrier's energy is from an orbital of the distorted cell without it, and moves with its band edge from r²SCAN to HSE06. Counted from the valence-band top, the runs put the level (+1/0) at 4.21 eV.", "O₂ is taken as no richer than at 1000 K and 1 bar, and all else is at 0 K. With the Fermi level less than 2.56 eV above the valence-band top its energy is below zero, so it would form until it had pushed the Fermi level back.", "Only the nearest neighbours are listed, so longer bonds may be left out. HSE06 often makes so wide a gap too narrow, by a few tenths of an eV or, in the widest, by over 2 eV, so levels may lie further from one edge or both than is given, and one just inside the true gap may be missed. The edges' error also passes into the formation energies of charged states, and of those with a shallow or localised carrier."]}, "run_times": {"this_property": ["Our DFT code, r²SCAN single point (14 atoms, 54 k-points): 7 s on 4 vCPUs (AMD EPYC).", "Our DFT code, HSE06 single point (14 atoms, 36 k-points): 19 s on 16 vCPUs (AMD EPYC).", "Our DFT code, r²SCAN single point with band energies (14 atoms, 108 k-points, bands at 4 k-points): 9 s on 4 vCPUs (AMD EPYC).", "Our DFT code, r²SCAN DFPT Γ-point phonons, permittivity and Born charges with their ground state (14 atoms, 54 k-points, further k-points of its own for the field's response): 24 s on 16 vCPUs (AMD EPYC).", "pydefect, finite-size charge corrections, 14 runs: 2 to 3 s each on 4 vCPUs (AMD EPYC), summing to 29 s.", "Its runs, timed or not, include those on the perfect crystal, and any on an element, but not those behind its hull of competing phases."]}}